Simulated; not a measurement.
{"formula": "Sr2ZnWO6", "space_group": "P2_1/c", "property": "band gap under pressure", "method": {"name": "r²SCAN, from cells of slightly less and more volume with the shape and atoms relaxed, at 0 K", "program": "dft", "known_error": "In our tests of r²SCAN on nine mostly stiff crystals without moments, the gap's dE/d ln V was on average 1.0 eV from the measured one and its dE/dP 7 meV per GPa, though a soft crystal's error per GPa can be many times that."}, "notes": ["The slopes leave out spin–orbit coupling, which can change them.", "The remaining notes are on the crystal's structure and ground state.", "In a wide-gap oxide of Ti, V, Nb, Ta, Mo or W, the gap in r²SCAN is typically 0 to 15% below the measured edge of absorption, by our tests.", "With spin–orbit coupling a gap in r²SCAN is usually too narrow, so it needn't be nearer the real one than the gap without."], "structure": {"cell": {"a": 5.627, "b": 5.607, "c": 9.713, "beta": 125.35}, "sites": [["Sr", "4e", 0.2524, 0.017, 0.7495], ["Zn", "2a", 0, 0, 0], ["W", "2d", 0.5, 0, 0.5], ["O", "4e", 0.2077, 0.0063, 0.2609], ["O", "4e", 0.2666, 0.7173, 0.0273], ["O", "4e", 0.3125, 0.2373, 0.0279]], "relaxed_in": "r²SCAN", "starting_structure": "a measured one from the Crystallography Open Database"}, "values": {"gap_slope_with_pressure_meV_per_GPa": -14.6, "gap_slope_with_log_volume_eV": 2.2, "least_direct_gap_slope_with_log_volume_eV": 1.93, "hydrostatic_bulk_modulus_GPa": 151}, "ground_state": {"method": "r²SCAN", "program": "dft", "energy_above_hull_meV_per_atom": 0, "band_gap_eV": 3.43, "band_gap_with_spin_orbit_eV": 3.33, "magnetic_order": "none"}, "notes_on_the_results": {"notes": ["With 2% less and more volume (steps of 0.02 in ln V), and the shape and atoms relaxed, the pressure changes by +3.16 and −2.86 GPa, which is a bulk modulus of 151 GPa. Each 1% of volume changes a by 0.28%, b by 0.37% and c by 0.32%, and the angles too.", "The r²SCAN gap changes by −45 meV when squeezed and by +43 meV when stretched, so dE/d ln V is 2.20 eV and dE/dP is −14.6 meV per GPa.", "The least direct gap changes by −40 meV when squeezed and by +37 meV when stretched, so its dE/d ln V is 1.93 eV and its dE/dP is −12.8 meV per GPa."]}, "run_times": {"this_property": ["r²SCAN relaxation in a fixed cell, 7 runs (20 atoms, 150 k-points): from 15 s (3 steps) to 31 s (4 steps) on 16 vCPUs (AMD EPYC), summing to 2.4 min.", "r²SCAN single point with band energies, 3 runs (20 atoms, 36 k-points): from 9 s (bands at 47 k-points) to 14 s (bands at 59 k-points) on 16 vCPUs (AMD EPYC), summing to 32 s.", "Together these used 47 vCPU-minutes."]}}